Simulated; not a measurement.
{"formula": "AgHgCl4", "space_group": "P2_1/c", "property": "effective masses", "method": {"name": "r²SCAN+rVV10 without spin–orbit coupling or phonons, as the bare bands' conductivity masses, averaged over each edge's carriers at 300 K", "program": "The DFT code and BoltzTraP2 26.3.1", "known_error": "We have no test on magnets, whose masses depend strongly on the functional."}, "notes": ["The layers lie in the ab plane.", "A carrier's mass is the harmonic mean over directions.", "The distance to the next band is the least at one k-point, among the states within 0.1 eV of the edge.", "The moments are held in their order, which a real crystal may have lost at 300 K. Another order, even of nearly the same energy, can halve or double a heavy mass.", "Values are capped at 50 mₑ. A heavier mass is only rough, and the interpolation's noise can make it far too light.", "Coordinates of k are in the reciprocal axes of the conventional cell.", "The remaining notes are on the crystal's structure and ground state.", "Without a U, the gap in r²SCAN+rVV10 of a compound with moments on an open d shell can be several times too narrow.", "r²SCAN+rVV10 can choose the wrong magnetic order, or give one to a crystal that really has none."], "caution": "Some of these results are doubtful; see the notes after them.", "structure": {"cell": {"a": 7.209, "b": 3.711, "c": 12.933, "beta": 118.3}, "sites": [["Ag", "2a", 0, 0, 0], ["Hg", "2d", 0.5, 0, 0.5], ["Cl", "4e", 0.015, 0.0018, 0.3751], ["Cl", "4e", 0.4693, 0.5993, 0.6329]], "relaxed_in": "r²SCAN+rVV10", "starting_structure": "a calculated one from the Alexandria database"}, "values": {"electron_mass_mₑ": 2.0, "electron_masses_by_direction_mₑ": {"along b": 1.2, "along c": 1.6, "normal to the bc plane": "over 50"}, "electron_mass_within_layers_mₑ": 2.0, "electron_density_of_states_mass_mₑ": 5.1, "effective_density_of_conduction_states_at_300_K_per_cm3": 2.9e+20, "conduction_bottom_at": "near k = (0.14, 0.27, −0.5)", "distance_to_the_next_conduction_band_of_its_spin_eV": 3.26, "hole_mass_mₑ": 2.3, "hole_masses_by_direction_mₑ": {"along b": 0.77, "along c": 44, "normal to the bc plane": "over 50"}, "hole_mass_within_layers_mₑ": 1.5, "hole_density_of_states_mass_mₑ": 5.6, "effective_density_of_valence_states_at_300_K_per_cm3": 3.3e+20, "valence_top_at": "zone-boundary point k = (0, 0, 0.5)", "distance_to_the_next_valence_band_of_its_spin_eV": 0.1}, "ground_state": {"method": "r²SCAN+rVV10", "program": "dft", "energy_above_hull_meV_per_atom": 25, "magnetic_order": "antiferromagnetic"}, "notes_on_the_results": {"notes": ["Electrons, whose edge lies at a point near k = (0.14, 0.27, −0.5): 1.20 mₑ along b, 1.55 along c and 210 normal to the bc plane, with a harmonic mean of 2.03. Within the layers the mass runs from 1.20 mₑ along b to 6.67 along a, with a harmonic mean of 2.04. Their density-of-states mass, with all bands and valleys, is 5.08 mₑ. At the edge's own wavevector, the next band of its spin lies 3.55 eV higher. Among the states within 0.1 eV of the edge, that vertical distance falls to about 3.26 eV.", "Holes, whose edge lies at the zone-boundary point k = (0, 0, 0.5): 0.77 mₑ along b, 43.9 along c and 580 normal to the bc plane, with a harmonic mean of 2.26. Within the layers the mass runs from 0.77 mₑ along b to 150 along a, with a harmonic mean of 1.53, or 1.51 with the heavier counted as 50. Their density-of-states mass, with all bands and valleys, is 5.56 mₑ. At the edge's own wavevector, the next band of its spin lies 0.25 eV lower. Among the states within 0.1 eV of the edge, that vertical distance falls to about 0.10 eV.", "HSE06 puts the valence top at zone-boundary point k = (0.5, 0, 0), so the holes' masses may differ from these.", "The gap of these bands, 0.36 eV, is well under HSE06's, 1.30, so their edges may be other states than the real ones, or have other shapes.", "The remaining notes are on the crystal's structure and ground state.", "A non-collinear magnetic order, of which none was calculated, is likely to be lower."]}, "run_times": {"this_property": ["r²SCAN+rVV10 single point with band energies, 6 runs (12 atoms, 140 k-points, spin-polarised): from 24 s (bands at 91 k-points) to 54 s (bands at 320 k-points) on 16 vCPUs (Intel Xeon), summing to 4.0 min.", "BoltzTraP2, band interpolation and Boltzmann transport (12 atoms, 10 bands, 620 irreducible k-points): 8 s on 4 vCPUs (Intel Xeon).", "Together these used 64 vCPU-minutes."]}}